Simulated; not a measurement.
{"formula": "Zr3Au2Al4", "space_group": "C2/m", "property": "optical response and colour of a metal", "method": {"name": "r²SCAN", "program": "dft", "known_error": "In our tests on 21 metals, its reflectance near 633 nm missed the measured one by 4 percentage points in the median, but by 19 to 28 in copper, TiN and AuAl₂, and in an earlier test by 38 in VN."}, "notes": ["The spectrum is that of independent particles, without local fields or spin–orbit coupling. The free electrons' damping isn't calculated, but taken as 0.1 eV. The transitions between bands are smeared by 0.1 eV, and their lifetimes, which would smooth peaks and dips, are left out.", "A reflectance is a flat surface's at normal incidence, and the colour is that of its mirror reflection in daylight. They and ε are means over polarisations. The film is free-standing and has that mean ε, and the sunlight is AM1.5G. The sphere is far smaller than the wavelength, and a value for a range is a mean over photon energy.", "r²SCAN puts the filled d bands of Au too high, so any transitions from them begin too low, in a true metal by some tenths of an eV.", "The lowest plasmon is taken as the first energy at which ε₁ rises through zero with an ε₂ under 2, or under 5 if that zero is sharp. The strongest peak of energy loss can lie far higher. Over 8 eV ε₁ often grazes zero, so the plasmon can be many eV wide, and another zero could have counted. Its energy hasn't been tested against measurement."], "structure": {"cell": {"a": 10.016, "b": 4.429, "c": 8.336, "beta": 116.99}, "sites": [["Zr", "2a", 0, 0, 0], ["Zr", "4i", 0.3465, 0, 0.322], ["Au", "4i", 0.3691, 0, 0.7064], ["Al", "4i", 0.0736, 0, 0.4031], ["Al", "4i", 0.2745, 0, 0.9394]], "relaxed_in": "r²SCAN", "starting_structure": "a calculated one from the Alexandria database"}, "values": {"unscreened_plasma_energy_of_free_electrons_eV": 3.28, "least_unscreened_plasma_energy_over_polarisations_eV": 2.7, "polarisation_of_plasmon_and_onset": "in the direction in which the crystal conducts best", "lowest_plasmon_eV": 15.31, "interband_onset_eV": null, "reflectance_percent": {"450 nm": 45, "550 nm": 49, "633 nm": 52, "650 nm": 53}, "permittivity_at_633_nm": {"ε1": 2.1, "ε2": 20}, "interband_ε2": {"0.5 eV": 41, "0.75 eV": 35, "1 eV": 30, "1.25 eV": 25, "1.5 eV": 23, "2 eV": 19, "3 eV": 13, "5 eV": 12}, "colour_CIELAB": {"L*": 76, "a*": 1, "b*": 5, "C*": 5}, "sunlight_absorbed_by_an_opaque_piece_percent": 47, "daylight_through_a_10_nm_film_percent": 26, "width_of_hyperbolic_range_eV": 0.0, "absorption_of_a_small_sphere_in_water_um2_per_um3": {"400 to 700 nm": 15, "700 to 1350 nm": 5.0}, "mean_interband_ε2_from_800_to_2500_nm": 30}, "ground_state": {"method": "r²SCAN", "program": "dft", "energy_above_hull_meV_per_atom": 50, "magnetic_order": "none"}, "notes_on_the_results": {"notes": ["The free electrons' plasma energy is 3.28 eV (4.1 at 51° from a, 2.8 along b and 2.7 at 24° from c). The plasmon is given for light polarised in the direction in which the crystal conducts best. That polarisation's ε₁ first rises through zero at 1.38 eV, but with an ε₂ of 26 that is too damped to count as a plasmon. The lowest zero that is sharp, or has little loss, is the plasmon at 15.31 eV.", "For light polarised in the direction in which the crystal conducts best, the ε₂ of the transitions between bands is already over 1 at 0.3 eV, the lowest energy that is looked at, so no onset is given. A clear window, in which it stays under 1 just above the plasmon, is looked for only where the plasmon lies under 5 eV.", "At 633 nm, by axis, ε is −3.6 + 21i at 44° from a, 4.7 + 19i along b and 5.3 + 19i at 17° from c. Depending on the polarisation, the reflectance runs from 49 to 58%, a contrast of 9 points.", "The absorption of a small sphere of it in water has no strong, clear peak between 0.5 and 5 eV, but rises to 43 μm² per μm³ by 5 eV. The sphere's plasmon needs ε₁ near −3.5 and a small ε₂.", "From 1.61 eV to 2.73 eV, ε₁ is negative for one polarisation and positive for another, and that is the widest of several such stretches. But to count as hyperbolic it has to be larger in size than ε₂ in both, and no such range is 0.05 eV wide. Within that stretch it comes nearest at 2.24 eV, where ε is −3.4 + 17i at 49° from a and 5.0 + 16i along b."]}, "run_times": {"this_property": ["r²SCAN single point with independent-particle optics (9 atoms, 400 k-points, 200-point k-mesh for the optics, 108 bands, k·p interpolation between the k-points): 90 s on 4 vCPUs (AMD EPYC)."]}}